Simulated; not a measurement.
{"formula": "SiP", "space_group": "R-3m", "property": "Seebeck coefficient against doping and temperature", "of": {"carriers": "holes"}, "method": {"name": "Boltzmann equation at a constant relaxation time, on HSE06's bands with spin–orbit coupling, as our own script fitted them to its levels and r²SCAN's", "program": "The DFT code and BoltzTraP2 26.3.1", "known_error": "In our tests on 16 doped crystals with gaps under 1 eV in r²SCAN, it missed 66 measured coefficients by 20 μV/K in the median, and nine in ten by under 70."}, "notes": ["BoltzTraP2 interpolated the bands from 475 k-points that symmetry leaves distinct, and misses further points near the edges by about 2 meV.", "Each mass is that of one parabolic band with as many holes and the same conductivity or Seebeck coefficient. Those are of the holes alone, and count the undoped crystal's own among them.", "The values without an axis are for grains of all orientations side by side.", "While one sign of carrier conducts, the coefficient depends on how the relaxation time changes with energy, and not on its length. The second set of values has scattering in proportion to the density of states, which in doped crystals missed measurements by more, nearly always falling short, and sometimes had the wrong sign.", "The highest power factor is sought among the dopings of 10¹⁷ to 10²¹ per cm³ that give the coefficient the carriers' own sign, and leave the Fermi level within 0.5 eV of the gap.", "Doping only moves the Fermi level in the static crystal's bands, which is crude at 10²¹ per cm³. Phonon drag and polarons are left out, and whether the crystal can be so doped or so heated isn't calculated."], "caution": "Some of these results are doubtful; see the notes after them.", "values": {"net_doping_per_cm3": [1e+18, 1e+19, 1e+20, 1e+21], "seebeck_coefficient_microvolt_per_K": {"300 K": [442, 247, 84, null], "600 K": [525, 328, 144, null], "900 K": [544, 376, 186, null]}, "seebeck_coefficient_with_scattering_by_density_of_states_microvolt_per_K": {"300 K": [403, 212, 61, null], "600 K": [487, 290, 112, null], "900 K": [527, 337, 150, null]}, "seebeck_coefficient_by_axis_microvolt_per_K": {"a": {"300 K": [456, 260, 93, null], "600 K": [540, 343, 158, null], "900 K": [498, 393, 202, null]}, "c": {"300 K": [439, 244, 81, null], "600 K": [521, 324, 140, null], "900 K": [559, 371, 181, null]}}, "conductivity_over_relaxation_time_1e18_per_ohm_m_s": {"300 K": [0.071, 0.71, 6.8, null], "600 K": [0.069, 0.69, 6.7, null], "900 K": [0.069, 0.67, 6.5, null]}, "conductivity_over_relaxation_time_by_axis_1e18_per_ohm_m_s": {"a": {"300 K": [0.02, 0.21, 2.3, null], "600 K": [0.022, 0.22, 2.3, null], "900 K": [0.025, 0.23, 2.4, null]}, "c": {"300 K": [0.17, 1.7, 16, null], "600 K": [0.16, 1.6, 15, null], "900 K": [0.16, 1.5, 15, null]}}, "undoped_seebeck_coefficient_microvolt_per_K": {"600 K": -74, "900 K": -94}, "undoped_seebeck_coefficient_with_scattering_by_density_of_states_microvolt_per_K": {"600 K": 578, "900 K": 427}, "undoped_seebeck_coefficient_by_axis_microvolt_per_K": {"a": {"600 K": -693, "900 K": -536}, "c": {"600 K": 496, "900 K": 366}}, "undoped_conductivity_over_relaxation_time_1e18_per_ohm_m_s": {"600 K": 0.00028, "900 K": 0.018}, "undoped_conductivity_over_relaxation_time_by_axis_1e18_per_ohm_m_s": {"a": {"600 K": 0.0002, "900 K": 0.014}, "c": {"600 K": 0.00044, "900 K": 0.026}}, "undoped_carriers_of_each_sign_per_cm3": {"600 K": 2000000000000000.0, "900 K": 1.3e+17}, "fermi_level_below_the_valence_band_top_eV": {"300 K": [-0.07, -0.01, 0.11, null], "600 K": [-0.19, -0.07, 0.09, null], "900 K": [-0.33, -0.15, 0.06, null]}, "conductivity_mass_in_electron_masses": {"300 K": [0.4, 0.4, 0.41, null], "600 K": [0.41, 0.41, 0.42, null], "900 K": [0.42, 0.42, 0.43, null]}, "seebeck_mass_in_electron_masses": {"300 K": [0.67, 0.66, 0.63, null], "600 K": [0.64, 0.64, 0.62, null], "900 K": [0.62, 0.62, 0.61, null]}, "highest_power_factor_over_relaxation_time_1e10_W_per_m_K2_s": {"300 K": 5.5, "600 K": 14, "900 K": 24}, "doping_at_that_power_factor_per_cm3": {"300 K": 4e+19, "600 K": 1e+20, "900 K": 2e+20}, "seebeck_coefficient_at_that_power_factor_microvolt_per_K": {"300 K": 143, "600 K": 147, "900 K": 147}, "gap_of_these_bands_eV": 1.09}, "structure": {"cell": {"a": 3.527, "c": 22.805}, "sites": [["Si", "6c", 0, 0, 0.0512], ["P", "6c", 0, 0, 0.2388]], "relaxed_in": "r²SCAN+rVV10", "starting_structure": "a calculated one from the Alexandria database"}, "ground_state": {"method": "r²SCAN+rVV10", "program": "dft", "energy_above_hull_meV_per_atom": 0, "magnetic_order": "none"}, "notes_on_the_results": {"notes": ["The bands are r²SCAN's, corrected by a fit to HSE06's own levels at 62 k-points. Near the edges the fit misses a point that is left out of it by about 2 meV, on average.", "The bands have a gap of 1.09 eV, against a gap of 0.72 eV in r²SCAN with spin–orbit coupling.", "Within 0.3 eV of their top, the valence bands have maxima at the zone-boundary point k = (0, 0, 1.5) (one valley). Here k is in the reciprocal axes of the conventional cell. Valleys with a barrier of under 15 meV between them count as one.", "The undoped crystal's own electrons and holes change the coefficient by 10 μV/K or more up to 10¹⁸ per cm³ at 900 K, and the second set's often at heavier doping and lower temperature too. Those values hang on the gap, and on giving electrons and holes the same relaxation time.", "The undoped values hang on the gap, and the coefficient above all on the assumption that electrons and holes have the same relaxation time. At 600 and 900 K the two sets disagree even in its sign, so the bands alone don't settle it. At 600 K they hold only for a perfect crystal, since a real one's defects can outnumber so few carriers. At 600 K the coefficient can be tens of μV/K off, since the sums count no state over 18 kT from the Fermi level. At 300 K the gap is too wide for the sums to give them.", "A null Seebeck coefficient at one doping is where the Fermi level would lie over 0.5 eV beyond the gap, which wasn't calculated.", "The remaining notes are on the crystal's structure and ground state.", "At its size, the gap in r²SCAN+rVV10 is typically 20 to 40% too narrow, by our tests, and can be under half the real one."]}, "run_times": {"this_property": ["r²SCAN single point, 2 runs (4 atoms): 6 s (578 k-points) and 8 s (121 k-points) on 4 vCPUs (AMD EPYC).", "r²SCAN single point with band energies, 3 runs (4 atoms, 338 k-points): from 6 s (bands at 31 k-points) to 7 s (bands at 157 k-points) on 4 vCPUs (AMD EPYC), summing to 19 s.", "r²SCAN+SOC single point with band energies, 3 runs (4 atoms, 256 k-points): from 7 s (bands at 6 k-points) to 23 s (bands at 66 k-points) on 4 vCPUs (Intel Xeon), summing to 42 s.", "r²SCAN+SOC single point with band energies, 2 runs (4 atoms, 256 k-points): 7 s (bands at 204 k-points) and 8 s (bands at 255 k-points) on 16 vCPUs.", "Gaussian-process model of a hybrid's correction to the bands, 3 runs: 1 s each on 4 vCPUs, summing to 3 s.", "HSE06+SOC single point with band energies, 2 runs (4 atoms, 100 k-points, light settings): 18 s (bands at 20 k-points) and 26 s (bands at 28 k-points) on 16 vCPUs.", "BoltzTraP2, band interpolation and Boltzmann transport (4 atoms, 4 bands, 475 irreducible k-points): 29 s on 4 vCPUs (AMD EPYC).", "BoltzTraP2, band interpolation and search for valleys (4 atoms, 4 bands, 475 irreducible k-points): 25 s on 4 vCPUs (Intel Xeon).", "Together these used 25 vCPU-minutes."]}}